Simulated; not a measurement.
{"formula": "SrAgAu4", "space_group": "F-43m", "property": "plasma frequency and Fermi velocity", "method": {"name": "r²SCAN", "program": "The DFT code and BoltzTraP2 26.3.1", "known_error": "In our tests on 28 metals, its plasma frequencies missed the measured ones by 13% in the median and were mostly too high, most of all in the magnets Fe and FeSn, at 1.7 and 2.6 times the measured."}, "notes": ["BoltzTraP2 interpolated the bands from 2600 irreducible k-points. The sums over the Fermi surface are at 300 K, without spin–orbit coupling. The plasma frequency is Drude's, unscreened. All electrons are taken to have one mean free path λ, which isn't calculated. Correlations that make electrons heavier are left out."], "structure": {"cell": {"a": 7.907}, "sites": [["Sr", "4a", 0, 0, 0], ["Ag", "4c", 0.25, 0.25, 0.25], ["Au", "16e", 0.6244, 0.6244, 0.6244]], "relaxed_in": "r²SCAN", "starting_structure": "a calculated one from the Alexandria database"}, "values": {"plasma_frequency_eV": 4.68, "rms_fermi_velocity_1e5_m_per_s": 7.86, "resistivity_times_mean_free_path_1e-16_ohm_m2": 18.8}, "ground_state": {"method": "r²SCAN", "program": "dft", "energy_above_hull_meV_per_atom": 21, "magnetic_order": "none"}, "notes_on_the_results": {"notes": ["On their own k-mesh, these sums have 0.28 states per eV and atom at the Fermi level."]}, "run_times": {"this_property": ["r²SCAN single point with band energies, 3 runs (6 atoms, 7×7×7 k-mesh): from 11 s (bands at 35 k-points) to 30 s (bands at 165 k-points) on 4 vCPUs (AMD EPYC), summing to 57 s.", "r²SCAN single point with band energies, 9 runs (6 atoms, 7×7×7 k-mesh): from 7 s (bands at 364 k-points) to 23 s (bands at 1,300 k-points) on 16 vCPUs (AMD EPYC), summing to 2.5 min.", "BoltzTraP2, band interpolation and Boltzmann transport, 6 runs (6 atoms, 4 bands): from 11 s (72 irreducible k-points) to 2.3 min (2,600 irreducible k-points) on 4 vCPUs (AMD EPYC), summing to 3.7 min.", "Together these used 58 vCPU-minutes."]}}